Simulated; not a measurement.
{"material": "amorphous Ge₂₅Si₂₂Se₅₃", "nominal_atomic_percent": {"Ge": 25.0, "Se": 53.0, "Si": 22.0}, "how_its_cells_were_made": "A learned potential (a NEP) cooled 6 melts of about 100 atoms (starting temperature 1200 K) at 0.7 K/ps, under 0.3 GPa, and another, PET-MAD, annealed them. VASP, in r²SCAN+rVV10 without spin, then relaxed each glass's atoms and volume at 0 K. The melts were cooled under a load, which was chosen to bring six trial glasses near their measured densities. So fast a quench leaves more disorder than a real glass has, and the composition may really crystallise or unmix.", "cell": "Number 1 of 6. One cell's values scatter about the glass's.", "atoms_in_the_cell": {"Ge": 25, "Se": 53, "Si": 22}, "structure": {"method": "A learned potential's quench, last relaxed in r²SCAN+rVV10 by our DFT code.", "cubic_cell_side_angstrom": 13.938, "positions_angstrom": {"Ge": [[7.65, 12.53, 4.98], [7.27, 11.44, 7.31], [12.66, 1.07, 6.99], [9.77, 5.39, 11.52], [6.3, 5.52, 7.86], [10.0, 6.64, 7.75], [3.1, 11.34, 2.75], [13.03, 3.65, 11.1], [6.61, 10.64, 10.81], [7.92, 4.09, 4.92], [7.5, 9.42, 12.8], [3.93, 9.08, 7.59], [11.79, 6.9, 13.84], [5.13, 12.26, 11.96], [12.27, 6.85, 8.72], [6.78, 7.14, 9.6], [9.53, 13.92, 9.13], [8.71, 8.52, 8.83], [8.36, 4.11, 1.77], [5.14, 8.91, 9.87], [7.71, 11.0, 0.8], [8.73, 11.11, 9.46], [9.82, 12.28, 0.93], [4.65, 0.25, 7.55], [8.59, 4.67, 7.23]], "Se": [[13.34, 2.81, 4.68], [12.17, 3.18, 8.63], [8.41, 3.53, 9.35], [1.01, 8.1, 13.71], [13.74, 0.16, 11.61], [7.36, 8.87, 6.69], [9.7, 8.81, 11.88], [6.83, 5.78, 11.58], [11.26, 10.33, 0.88], [12.3, 13.05, 4.17], [10.71, 2.91, 11.91], [1.17, 11.72, 9.04], [0.88, 11.41, 1.46], [2.59, 8.72, 3.25], [9.59, 10.45, 4.12], [4.02, 8.16, 11.85], [4.5, 6.41, 6.44], [5.13, 13.73, 1.75], [7.63, 7.7, 3.21], [8.31, 1.67, 1.21], [9.59, 5.79, 0.07], [13.04, 8.44, 3.07], [3.06, 0.98, 10.17], [1.79, 0.64, 3.43], [13.07, 4.82, 0.28], [12.57, 6.28, 11.06], [11.85, 12.9, 8.57], [12.98, 10.42, 11.54], [10.61, 7.13, 5.47], [4.41, 10.14, 0.95], [5.83, 2.01, 12.5], [6.55, 0.5, 9.18], [4.98, 3.64, 8.62], [1.52, 4.57, 8.51], [2.11, 5.4, 2.31], [1.21, 0.79, 7.19], [9.62, 0.67, 6.66], [5.47, 6.59, 0.99], [5.97, 0.54, 5.33], [10.09, 3.62, 3.65], [2.2, 1.22, 13.81], [4.79, 3.13, 1.77], [12.38, 1.19, 1.36], [4.81, 11.65, 7.48], [12.1, 9.24, 8.25], [0.75, 6.46, 5.57], [3.21, 3.41, 5.21], [0.89, 10.45, 5.89], [2.67, 4.89, 12.82], [1.66, 8.23, 8.93], [5.9, 10.94, 4.13], [10.05, 12.72, 12.45], [2.78, 11.71, 12.14]], "Si": [[5.59, 11.97, 0.36], [4.45, 1.44, 0.29], [3.44, 4.51, 7.22], [5.95, 7.48, 12.86], [10.84, 13.88, 2.57], [0.57, 6.5, 7.83], [0.84, 9.23, 1.76], [1.46, 1.95, 5.3], [10.96, 10.63, 12.59], [13.47, 0.9, 3.34], [2.07, 13.85, 11.93], [9.2, 1.44, 3.31], [7.56, 10.0, 2.94], [7.98, 1.67, 5.35], [1.14, 5.85, 0.32], [13.26, 12.3, 10.27], [10.32, 2.28, 9.67], [5.16, 0.47, 10.94], [3.82, 4.98, 0.83], [0.74, 8.55, 4.64], [8.88, 8.46, 4.94], [0.31, 9.89, 8.02]]}}, "density": {"method": "The volume that VASP's r²SCAN+rVV10 gave after the learned potential's quench.", "known_error": "It was about 4% under the measured density in 32 chalcogenide glasses and films.", "g_per_cm3": 4.06}, "thermal_conductivity": {"method": "Calculated by the harmonic theory of Allen and Feldman, in r²SCAN+rVV10 without spin, by our plane-wave PAW DFT code. That relaxed the cell's atoms again at its volume, to 0.003 eV/Å, and found its force constants by perturbation theory, at 300 eV and Γ. They were interpolated to 4×4×4 wavevectors, with the long-ranged forces of the Born charges. A mode's diffusivity sums its couplings to the others by the heat flux, and we gave that sum's delta function a Gaussian's standard deviation of 0.48 meV, which is four spacings of the lower half of the modes. The modes have Bose–Einstein statistics, and the structure is frozen at every temperature. Anharmonicity, the long free paths of sound waves, any electrons' heat and a film's interfaces are left out.", "known_error": "It usually reads low, and it failed its check on changes. For about 35 chalcogenide glasses and films at room temperature, it gave a median of about 0.75 of the measured value, and 0.6 to 1.15 for eight in ten. Most bulk selenides read about 0.7, as did Ge₂Sb₂Te₅, the best-measured film, while one laboratory's films and two Te-rich glasses mostly read high. It followed the changes among bulk Ge–Ga–Se glasses, but among like tellurides it did worse than assuming none. Other temperatures are unchecked, and many such glasses soften or crystallise below 600 K.", "at_300_k_w_per_m_k": 0.188, "along_x_y_and_z_at_300_k_w_per_m_k": [0.185, 0.19, 0.189], "by_temperature_w_per_m_k": {"100 K": 0.16, "150 K": 0.174, "200 K": 0.181, "250 K": 0.185, "300 K": 0.188, "400 K": 0.191, "500 K": 0.192, "600 K": 0.193}}, "dielectric_response": {"method": "Perturbation theory in r²SCAN+rVV10 by our DFT code, on one shifted k-point, with the ions' part from the harmonic modes at Γ. One soft mode can dominate that part in a cell.", "known_error": "These weren't checked against measurements, and defect levels in a quenched cell's gap can inflate them. In 99 chalcogenide cells the electronic constant was a median 6% above that of a method in VASP, and the static one 9%.", "electronic_dielectric_constant": 8.02, "static_dielectric_constant": 13.7, "mean_born_charges_e": {"Ge": 1.44, "Se": -1.62, "Si": 2.26}}, "run_times": ["r²SCAN+rVV10 relaxation, perturbation theory with a field and Allen–Feldman sums in our DFT code (100 atoms): 807 s on 16 vCPUs (AMD EPYC)."]}